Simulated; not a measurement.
{"formula": "Li3B7O12", "space_group": "P-1", "property": "band gap", "method": {"name": "HSE06, without phonons or spin–orbit coupling, but for the values that name the coupling", "program": "dft"}, "notes": ["Coordinates of k are in the reciprocal axes of the conventional cell."], "values": {"band_gap_eV": 7.46, "gap_type": "indirect", "valence_top_at": "zone-boundary point k = (0, 0.5, −0.5)", "conduction_bottom_at": "Γ", "least_direct_gap_eV": 7.5, "least_direct_gap_at": "Γ", "band_gap_with_spin_orbit_eV": 7.46}, "structure": {"cell": {"a": 6.492, "b": 7.845, "c": 8.52, "alpha": 91.9, "beta": 104.94, "gamma": 99.4}, "sites": [["Li", "2i", 0.0153, 0.3063, 0.1858], ["Li", "2i", 0.2181, 0.8006, 0.5301], ["Li", "2i", 0.4859, 0.9238, 0.1929], ["B", "2i", 0.0435, 0.7096, 0.1866], ["B", "2i", 0.0935, 0.0362, 0.7021], ["B", "2i", 0.2146, 0.137, 0.9944], ["B", "2i", 0.2494, 0.1322, 0.4632], ["B", "2i", 0.2665, 0.504, 0.7724], ["B", "2i", 0.3862, 0.5735, 0.2122], ["B", "2i", 0.4419, 0.275, 0.2762], ["O", "2i", 0.0358, 0.8293, 0.3176], ["O", "2i", 0.0509, 0.1364, 0.3542], ["O", "2i", 0.0594, 0.2385, 0.9742], ["O", "2i", 0.0643, 0.4676, 0.7921], ["O", "2i", 0.2253, 0.0284, 0.8687], ["O", "2i", 0.2614, 0.056, 0.6074], ["O", "2i", 0.2718, 0.7049, 0.1904], ["O", "2i", 0.3166, 0.4147, 0.2565], ["O", "2i", 0.3275, 0.6587, 0.7129], ["O", "2i", 0.3604, 0.1362, 0.1425], ["O", "2i", 0.4089, 0.3898, 0.8137], ["O", "2i", 0.4401, 0.1988, 0.4305]], "relaxed_in": "r²SCAN", "starting_structure": "a measured one from the Crystallography Open Database"}, "ground_state": {"method": "r²SCAN", "program": "dft", "energy_above_hull_meV_per_atom": 0, "band_gap_eV": 6.23, "magnetic_order": "none"}, "notes_on_the_results": {"notes": ["Spin–orbit coupling doesn't change the gap in r²SCAN on this structure, and so is taken not to change HSE06's."], "on_the_method": {"known_error": "In our tests on 19 crystals other than halides to which it gave over 6 eV, HSE06 missed the measured gap, mostly an edge of absorption, by 0.65 eV on average, and was usually too narrow."}}, "run_times": {"this_property": ["HSE06 single point with band energies (44 atoms, 18 k-points, bands at 1 k-point): 85 s on 16 vCPUs (AMD EPYC).", "r²SCAN+SOC single point with band energies (44 atoms, 24 k-points, with a search for the band edges): 15 min on 16 vCPUs (AMD EPYC).", "Together these used 4.4 vCPU-hours.", "Of these, the runs added for a study of the band edges with spin–orbit coupling used 4.0 vCPU-hours."]}}